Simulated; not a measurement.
{"formula": "Ba3In2(PO4)4", "space_group": "P2_1/c", "property": "surface energy and band edges", "of": {"face": "(0 1 0)", "termination": "2 O, with O at 0.13 Å beneath it as cut"}, "method": {"name": "r²SCAN on a slab, with HSE06 for the band edges that are marked so", "program": "dft", "known_error": "In our tests on ten faces, ionisation energies were on average 0.4 eV off in HSE06 and 0.8 in r²SCAN, and up to 1.1 and 1.7 too low (MgO), and seven faces' affinities 0.3 and 0.4 eV off on average, and up to 0.9 and 1.2; the surface energy is untested."}, "notes": ["The band edges are the crystal's own, and leave out the face's states in the gap.", "The cut breaks 10.9 Ba–O (2.85 to 3.23 Å) and 5.5 In–O (2.13 to 2.17 Å) bonds per nm², for the two new faces together.", "The slab is bare and stoichiometric. A learned potential (PET-OMat) chose its cut and starting positions, from which r²SCAN relaxed it, with its middle held. A reconstruction may have been missed.", "The remaining notes are on the crystal's structure and ground state.", "The gap in r²SCAN is typically 20 to 30% too narrow, by our tests."], "caution": "Some of these results are doubtful; see the notes after them.", "structure": {"cell": {"a": 8.781, "b": 9.673, "c": 9.177, "beta": 114.71}, "sites": [["Ba", "2a", 0, 0, 0], ["Ba", "4e", 0.2705, 0.1823, 0.4373], ["In", "4e", 0.2593, 0.6292, 0.2601], ["P", "4e", 0.0432, 0.6308, 0.8623], ["P", "4e", 0.4157, 0.5855, 0.679], ["O", "4e", 0.0356, -0.0085, 0.7193], ["O", "4e", 0.0849, 0.7039, 0.733], ["O", "4e", 0.081, 0.221, 0.6046], ["O", "4e", 0.2019, 0.5918, 0.0118], ["O", "4e", 0.2942, 0.623, 0.5063], ["O", "4e", 0.341, 0.0366, 0.232], ["O", "4e", 0.4068, 0.0554, 0.8098], ["O", "4e", 0.4396, 0.7131, 0.7908]], "relaxed_in": "r²SCAN", "starting_structure": "a calculated one from the Materials Project", "slab": {"atoms": 150, "thickness_A": 29.0, "surface_cell": {"a": 8.78, "b": 9.18, "gamma": 114.7}}}, "values": {"surface_energy_J_per_m2": 0.76, "ionisation_energy_eV": 6.78, "electron_affinity_eV": 2.02, "ionisation_energy_hse06_eV": 7.61, "electron_affinity_hse06_eV": 1.72, "gap_at_face_eV": 3.49, "filled_surface_states_above_valence_top_eV": 0.58, "empty_surface_states_below_conduction_bottom_eV": 0.69, "tensile_surface_stress_averaged_over_directions_N_per_m": 0.2, "outer_atoms_move_out_from_slab_middle_A": {"O": {"least": -1.37, "greatest": -0.08}}}, "ground_state": {"method": "r²SCAN", "program": "dft", "energy_above_hull_meV_per_atom": 0, "magnetic_order": "none"}, "notes_on_the_results": {"notes": ["Relaxing moves O atoms by up to 1.9 Å, so the values are of a face that has rearranged, and may no longer end as it was cut."]}, "run_times": {"this_property": ["The learned potential PET-OMat, first guess at the structure, which DFT may not use (50 atoms): 26 s on 4 vCPUs (AMD EPYC).", "The learned potential PET-OMat, screening and relaxations of candidate slabs, 4 runs: from 3.2 min (at most 128 atoms, 1 face) to 15 min (at most 200 atoms, 7 faces) on 16 vCPUs, summing to 32 min.", "r²SCAN relaxation in a fixed cell, 5 runs (4 k-points, cell with vacuum): from 59 s (100 atoms, 9 steps) to 2.2 min (150 atoms, 7 steps) on 16 vCPUs (AMD EPYC), summing to 8.2 min.", "r²SCAN single point, 13 runs: from 11 s (50 atoms, 3×3×3 k-mesh) to 12 min (150 atoms, 42 k-points, cell with vacuum) on 16 vCPUs, summing to 27 min.", "r²SCAN single point with band energies, 3 runs: from 12 s (50 atoms, 20 k-points, bands at 1 k-point) to 4.7 min (150 atoms, 9 k-points, bands at 17 k-points, cell with vacuum) on 16 vCPUs (AMD EPYC), summing to 7.5 min.", "r²SCAN single point with band energies (50 atoms, 8 k-points, bands at 1 k-point): 22 s on 4 vCPUs (AMD EPYC).", "HSE06 single point (50 atoms, 8 k-points): 20 s on 32 vCPUs (AMD EPYC).", "HSE06 single point, 2 runs (100 atoms, 4 k-points, cell with vacuum): 2.5 to 3.0 min each on 16 vCPUs (AMD EPYC).", "Together these used 22 vCPU-hours.", "These runs were for 4 cuts of its faces together."]}}